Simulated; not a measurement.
{"formula": "EuTe", "space_group": "Fm-3m", "property": "the elastic constants, and the bulk, shear and Young's moduli, in a hybrid", "method": {"name": "small strains in a hybrid, starting from the crystal as relaxed in PBE0", "program": "dft", "run_in": "PBE0", "as_run": ["The DFT code strained the relaxed crystal in PBE0. Its stresses aren't corrected for its coarse k-mesh, since r²SCAN may not hold this insulator's state."], "in_general": "The crystal is strained slightly along each independent direction, in the hybrid that relaxed it and its own magnetic order. Each cell's atoms are relaxed on a coarse k-mesh, and r²SCAN's change of stress on a fine one corrects for that, except in a magnetic or correlated insulator, or where a strain nearly closes r²SCAN's gap. The moduli are Hill's means at 0 K. The DFT code relaxes the crystal and each strained cell's atoms, and gives the stresses. Our own scripts combine them and fit the constants."}, "notes": ["The DFT code strained the relaxed crystal in PBE0. Its stresses aren't corrected for its coarse k-mesh, since r²SCAN may not hold this insulator's state."], "structure": {"cell": {"a": 6.634}, "sites": [["Eu", "4a", 0, 0, 0], ["Te", "4b", 0.5, 0.5, 0.5]], "relaxed_in": "PBE0", "starting_structure": "a measured one from the Crystallography Open Database"}, "values": {"bulk_modulus_in_GPa": 35, "shear_modulus_in_GPa": 23, "Young's_modulus_in_GPa": 57}, "notes_on_the_results": {"notes": ["Elastic constants in GPa (atoms relaxed under strains of about 1%, averaged over magnetic domains): C₁₁ = 85.7, C₁₂ = 9.4, C₄₄ = 16.2.", "A polycrystal, by Hill's mean: bulk modulus 34.8 GPa, shear modulus 23.0 GPa, Young's modulus 56.6 GPa, Poisson's ratio 0.23."]}, "run_times": {"this_calculation": ["PBE0 relaxation in a fixed cell for the elastic constants, 5 runs (4 atoms, 196 k-points, spin-polarised, 1 step): 3.6 to 9.7 min each on 16 vCPUs (AMD EPYC), summing to 29 min."]}}